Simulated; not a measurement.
{"film": "amorphous In–Si–Zn oxide (In:Si:Zn = 3:1:2)", "defect": "an oxygen vacancy", "series": "Oxygen vacancies in amorphous In–Si–Zn oxide (In:Si:Zn = 3:1:2), from site to site", "method": "Plane-wave PAW DFT in our DFT code, at the one k-point (¼, ¼, ¼) and at the film's own fixed lattice. r²SCAN found the structures, with the middle of a smooth cutoff at 330 eV in the searches and then at 540 eV. HSE06, DD-PBE0 and HISS are single points at those structures, at 510 eV. DD-PBE0 has 1/ε∞ = 0.282 of exact exchange, by the film's calculated ε∞, and HISS is a double range-separated hybrid. An even number of electrons was relaxed without spin, and then tested for a lower magnetic state in r²SCAN, but in the hybrids only at saddles with a narrow gap. \"HSE06, relaxed\" is no single point, but has each structure converged again in HSE06. At each charge DFT relaxed starting structures about the site, and for a full shell that stayed there a learned potential proposed more. The lowest form at the site was taken, which needn't be the lowest in the cell. Where hops were searched, it then settled, step by step, into any lower minimum that it reaches with its electrons kept, either over less than 0.2 eV or, if that minimum is no hop away, by a way no higher than its lowest hop. Values are for the settled form unless they say otherwise. A vacancy lies at that O site of the perfect film which is left over when all O are matched to those by the least movement, so it can move while trapped electrons stay on some of the same metals. An ionised one often settles at another site, and its main level then includes that move. Annealing, which wasn't done, would let an ionised one find lower sites and the glass close up further about it, and so raise its levels. Where no other start held two electrons, some moved metals or an O by 1 to 3 Å to make room for them, and how fast such a form arises is unknown. A formation energy has the Fermi level at the conduction edge, counts O from ½O₂ and H from ½H₂ at rest, and has Kumagai and Oba's correction for a charge's images. A level (q/q′) is the Fermi level at which those charges tie. Levels are counted from the same method's conduction edge in the perfect cell, with its atoms at rest, so a negative one is in the gap and a positive one in the band. That edge is at Γ, from a 2×2×2 mesh. Electrons that spread over more than a quarter of the atoms are the band's, and give no value. Atoms' shares and charges, lengths and harmonic wavenumbers are r²SCAN's. A free energy adds the ideal gas and three modes for each atom that comes or goes, and no other change in the film's vibrations or edges. To see whether the glass itself had relaxed, each full shell's form was undone, with any missing O put back in the best of up to 25 holes. A form one hop away wasn't, and may include such a gain. It's the end of one of the lowest few hops, and others may end lower. A metal counts as bonded to O and to H within 2.65 and 2.45 Å for In, 2.15 and 1.95 Å for Si and 2.5 and 2.25 Å for Zn. A bond to O is broken or made if it passes that by 0.15 Å on both sides. Coordinates are in Å from the O, the vacant site, the H or the middle of two H.", "film's_making": "The film is modelled by 6 cubic and periodic cells of 145 atoms, with no surface and no hydrogen of their own. They're fully oxidised (In at +3, Si at +4, Zn at +2), so no cation dopes them, and they have no carriers. A learned potential cooled each from a melt, at 30 K/ps from 1,900 to 700 K, at no pressure. Its cations began mixed at random, and cells so small can't show whether they would separate. r²SCAN relaxed the cells to zero pressure, though a cube keeps a shear stress, mostly of 1 to 2 GPa, and aged them: it put a vacancy (neutral, and +2) or a proton at each O, or a hydride beside each metal atom, relaxed, undid that and relaxed again, and kept forms that were over 0.04 eV lower with no O–O or metal–metal bond. A wider search can still find lower ones. A sputtered or ALD film isn't made so, and its structure may differ.", "known_errors": "A random sample of defects was repeated, across some tens of amorphous oxides of In or Sn with various other cations. At the same structures, 34 r²SCAN levels differed in VASP by 0.03 eV, and 70 formation energies by 0.05 (root mean squares; 2 and 4% of the gap). From each method's conduction edge, 136 levels lay on average 0.53 eV higher in r²SCAN than in the RPA with G₀W₀'s edge, and 0.38 higher in HSE06 (20 and 14% of G₀W₀'s gap). DD-PBE0's and HISS's differed from the RPA's by 2 and 4% of it (root mean squares), though their gaps are 19 and 23% wider. None of those was a one-electron level, or that of a hydroxyl's own search. The following tests are of the same methods in amorphous In–Ga–Zn oxides, and not in this film. At 34 sites r²SCAN's search was repeated with twice the effort and another seed. Of their 60 forms, 49 kept their energy within 0.05 eV. Seven came out lower, by up to 0.4 eV (about 30% of r²SCAN's gap), and four higher, by up to 0.75. Forms in five compositions were relaxed again in cells eight times as large, in r²SCAN at the lower cutoff and with no new search. Some bare vacancies then gave their electrons to the band, and fell by 0.4 to 1.5 eV (30% of r²SCAN's gap or more), so the small cell can hold forms that a film wouldn't. They were all three neutral ones whose filled level lay within 0.3 eV of the conduction edge, three of 13 from there to 0.7, and seven of nine at +1 within 0.6, but none of 13 deeper forms. With electrons kept at the defect, 39 levels moved by 0.05 eV (root mean square; 4% of that gap), and 81 formation energies by 0.06, but 20 others, in which more than five atoms move over 0.5 Å, by 0.18 (15%). Where the ionised vacancy barely stays at its site, how far it settles depends on the search. ", "lab_check": "Nothing that this method gives for defects in this film has been checked against measurements. Against six measured amorphous oxides with Sn or Mg, HSE06's gaps were on average 31% too narrow, and HISS's and DD-PBE0's 12 and 15% off (root mean squares). What follows is of the same method in oxides of In, Ga and Zn alone. We found no measured thermodynamic level or formation energy of this defect in an amorphous film, so those and their trends with composition are unchecked. In crystalline ZnO, each method makes the vacancy deep, with no stable +1 charge, as is observed. Its filled level's depth there was 32% (1.0 eV) less than its absorption peak's energy in HSE06, which misses our bar of 0.8 eV, and 9 to 11% less in DD-PBE0 and HISS. With no bar set, 53 neutral vacancies' filled levels in amorphous InGaZnO₄ were compared with the mean optical depths of states in two sorts of transistor, which were put down to vacancies only by comparison with DFT. On average HSE06's were 17 and 31% too shallow, DD-PBE0's 36 and 13% too deep, and HISS's within 15%. HSE06's gap of amorphous InGaZnO₄ is 21% under measured ones, and DD-PBE0's and HISS's are 8 to 9% over.", "cell": {"atoms": "In30 Si10 Zn20 O85", "side_Å": 12.33, "film's_density_g/cm³": 5.81}, "site": "cell 2, site 122 (In2Si), an O that was chosen at random, apart from its cell's others", "that_O_in_the_perfect_film": {"its_metals_(and_how_many_O_each_has)": "Si at 1.64 Å (4 O), In at 2.21 Å (6 O), In at 2.43 Å (5 O)", "Bader_charge_e": -1.54, "electron's_potential_energy_over_the_mean_at_O_eV": 0.18, "atoms_within_3.5_Å_xyz": "O 0.00 0.00 0.00; Si -0.63 1.16 -0.96; In 0.42 -2.13 -0.43; In -0.89 1.06 2.00; O -1.47 2.03 0.18; O -1.57 0.54 -2.13; O 0.52 2.20 -1.55; O 2.31 -1.42 -1.21; O 1.44 -2.29 1.39; O 1.06 0.88 2.76; O -1.45 -2.73 0.61; O -1.07 -0.76 3.08; Zn 3.09 -1.03 0.74; O -0.83 -2.51 -2.13; Zn 1.13 -1.13 3.03; Zn -2.57 -2.07 -0.94; O -3.43 -0.54 -0.10"}, "cell's_gap_eV": {"r²SCAN": 1.46, "HSE06": 2.58, "DD-PBE0": 3.61, "HISS": 3.53, "HSE06, relaxed": 2.64}, "calculated_static_permittivity_in_the_correction": 13.3, "charges": [{"charge": "+2", "starting_structures": "29, of which 3 went to another place or bonding", "film's_change": {"furthest_move": "O by 1.34 Å", "move_over_0.5_Å": "6 O, 5 Zn, 1 In and 1 Si", "bonds_broken": "3 In–O and 5 Zn–O", "bonds_made": "3 In–O, 1 Si–O and 4 Zn–O"}, "atoms_within_3.5_Å_xyz": "O -0.45 0.04 -1.70; Si -0.70 1.61 -1.44; O -1.55 1.78 -0.02; In 0.41 -2.27 -0.54; In -1.00 1.11 1.94; O 1.01 0.78 2.17; O 2.17 -1.38 -1.22; O 1.44 -2.15 1.39; O 0.55 2.62 -1.25; O -1.44 -2.57 0.61; Zn 2.94 -0.89 0.65; Zn 1.01 -1.02 3.03; O -1.13 -0.67 3.13; Zn 1.99 -0.27 -2.75; Zn -2.65 -2.06 -0.96", "formation_energy_eV": {"r²SCAN": 2.53, "HSE06": 2.81, "DD-PBE0": 3.73, "HISS": 3.86, "HSE06, relaxed": 2.9}, "of_which_the_images'_correction_in_r²SCAN_eV": 0.42}, {"charge": "+1", "starting_structures": "6, of which 2 gave electrons to the conduction band", "trapped_electrons": {"of_the_highest_filled_level": "In with 3 O has 41% (and gains 0.55 e)"}, "film's_change": {"furthest_move": "Si by 1.24 Å", "move_over_0.5_Å": "1 Si, 4 O and 2 Zn", "bonds_broken": "1 In–O and 4 Zn–O", "bonds_made": "1 Si–O and 5 Zn–O"}, "trapped_electrons'_Kohn–Sham_level_eV": {"r²SCAN": -0.78, "HSE06": -1.3, "DD-PBE0": -2.2, "HISS": -1.83}, "formation_energy_eV": {"r²SCAN": 3.67, "HSE06": 3.72, "DD-PBE0": 4.2, "HISS": 4.39}, "of_which_the_images'_correction_in_r²SCAN_eV": 0.09}, {"charge": "0", "starting_structures": "28, of which 1 went to another place or bonding and 6 gave electrons to the conduction band", "trapped_electrons": {"of_the_highest_filled_level": "In with 3 O has 42% (and gains 1.00 e)"}, "film's_change": {"furthest_move": "O by 1.38 Å", "move_over_0.5_Å": "5 O, 1 Si and 3 Zn", "bonds_broken": "1 In–O and 5 Zn–O", "bonds_made": "1 Si–O and 5 Zn–O"}, "atoms_within_3.5_Å_xyz": "In -0.78 1.08 1.75; In 0.55 -2.43 -0.56; O -1.41 0.40 -2.11; O 1.53 -2.16 1.27; O 2.29 -1.40 -1.25; Si -0.97 1.96 -2.01; O 0.60 2.35 -1.73; O -1.37 -2.65 0.51; O 1.16 0.81 2.76; O -0.98 -0.83 3.09; Zn 3.13 -1.02 0.73; Zn 1.12 -1.17 3.00; Zn -2.51 -2.09 -1.03; O -1.83 2.79 -0.94", "trapped_electrons'_Kohn–Sham_level_eV": {"r²SCAN": -0.43, "HSE06": -0.89, "DD-PBE0": -1.73, "HISS": -1.24, "HSE06, relaxed": -1.1}, "formation_energy_eV": {"r²SCAN": 3.53, "HSE06": 3.34, "DD-PBE0": 3.4, "HISS": 3.72, "HSE06, relaxed": 3.34}}], "level_(+2/0)_from_the_conduction_edge_eV": {"r²SCAN": 0.5, "HSE06": 0.26, "DD-PBE0": -0.17, "HISS": -0.07, "HSE06, relaxed": 0.22}, "stable_charge_at_the_conduction_edge,_before_any_hop": {"r²SCAN": "+2", "HSE06": "+2", "DD-PBE0": "0", "HISS": "0", "HSE06, relaxed": "+2"}, "those_methods_agree_on_it": false, "levels_with_every_charge_at_the_chosen_site_eV": {"(+2/+1)": {"r²SCAN": 1.14, "HSE06": 0.91, "DD-PBE0": 0.47, "HISS": 0.53}, "(+1/0)": {"r²SCAN": -0.14, "HSE06": -0.39, "DD-PBE0": -0.8, "HISS": -0.67}}, "correlation_energy_U_there,_the_second_electron's_level_less_the_first's_eV": {"r²SCAN": -1.28, "HSE06": -1.3, "DD-PBE0": -1.27, "HISS": -1.2}, "notes": ["At charge +1, in relaxed HSE06, the electrons lie in the conduction band, so there is no value.", "At charge +1, the program warns of gap_may_close in relaxed HSE06.", "At charge +1, relaxing in HSE06 led to another structure, with a move of 1.4 Å, so that has no value.", "At charge 0, r²SCAN's search found a way under 0.2 eV high on which it gives electrons to the conduction band.", "At charge 0, the film doesn't go back once the defect is undone, but in r²SCAN stays 0.06 eV over where it began."], "note_on_the_runs": "A run of rough relaxations has up to four, with the time of all and the steps of the longest.", "run_times": ["rough r²SCAN relaxations of a search, in our DFT code, 51 runs (144 to 145 atoms): 91 to 2,713 s each on 4 vCPUs (AMD EPYC, Intel Xeon).", "relaxations with a learned potential, and not DFT, 2 runs (144 atoms): 5 to 6 s each on one shared H100.", "r²SCAN relaxation and single point, in our DFT code, 6 runs (144 to 145 atoms): 295 to 470 s each on 8 vCPUs (Intel Xeon).", "single points in HSE06, DD-PBE0, HISS, with the search for lower states, in our DFT code, 3 runs (144 atoms): 532 to 1,353 s each on 16 vCPUs (AMD EPYC, Intel Xeon).", "HSE06 relaxation and single point, in our DFT code, 2 runs (144 atoms): 306 to 1,302 s each on 16 vCPUs (AMD EPYC, Intel Xeon).", "HSE06 relaxation and single point, in our DFT code, 2 runs (144 to 145 atoms): 20 to 27 s each on one H100.", "the molecule O₂ in each method, in our DFT code (2 atoms): 42 s on one H200.", "r²SCAN force constants by finite differences, in our DFT code (145 atoms): 146 s on 8 vCPUs (AMD EPYC).", "single points in HSE06, DD-PBE0, HISS, with the search for lower states, in our DFT code (145 atoms): 58 s on one H100.", "single points in r²SCAN, HSE06, DD-PBE0, HISS, with the search for lower states, in our DFT code (145 atoms): 122 s on one H100.", "single points in HSE06, with the search for lower states, in our DFT code (145 atoms): 33 s on one H100."]}